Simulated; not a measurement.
{"formula": "Fr2NiVS4", "space_group": "Fddd", "property": "band gap", "method": {"name": "HSE06, without phonons or spin–orbit coupling, but for the values that name the coupling", "program": "dft", "known_error": "In our tests on 44 magnetic insulators of 3d metals, HSE06 missed the measured gap, mostly an edge of absorption, by 0.7 eV on average, and was usually too wide."}, "notes": ["Whether the gap is direct is judged in the zone of the magnetic cell, which is twice as large as the crystal's primitive cell and folds its bands.", "HSE06 can open a false gap in a magnetic chalcogenide, pnictide or intermetallic compound of V, Cr, Fe, Co or Ni that is really a metal, or make a real gap far too wide: in one of our tests three times the measured one.", "That is with the moments along c, and is only an estimate, since a magnet's band edges may be other states in the two methods.", "The remaining notes are on the crystal's structure and ground state.", "Nearly all the compounds of Fr from which the hull is built are copies of like elements' compounds, so a missing competing phase is likelier than usual.", "r²SCAN's large moments can open a gap in a chalcogenide or pnictide of Fe, Co or Ni that is really a metal, as FeSe is, though a real gap may also be over twice as wide.", "r²SCAN+rVV10 can choose the wrong magnetic order, or give one to a crystal that really has none."], "structure": {"origin_choice": 2, "cell": {"a": 5.413, "b": 14.255, "c": 24.309}, "sites": [["Fr", "16g", 0.125, 0.125, 0.3003], ["Ni", "8a", 0.125, 0.125, 0.125], ["V", "8b", 0.125, 0.125, 0.625], ["S", "32h", 0.1159, 0.2858, 0.8262]], "relaxed_in": "r²SCAN+rVV10", "starting_structure": "a guess, made by putting other elements into another crystal's structure, with its cell estimated from like compounds, by learned potentials and a fit to DFT's volumes"}, "values": {"band_gap_eV": 1.91, "gap_type": "indirect", "least_direct_gap_eV": 1.96, "band_gap_with_spin_orbit_eV": 1.91, "sizes_of_the_largest_moments_within_atomic_spheres_μB": {"Ni": 0.93}}, "ground_state": {"method": "r²SCAN+rVV10", "program": "dft", "energy_above_hull_meV_per_atom": 0, "band_gap_eV": 0.44, "band_gap_with_spin_orbit_eV": 0.44, "magnetic_order": "antiferromagnetic"}, "notes_on_the_results": {"notes": ["Spin–orbit coupling doesn't change the gap in r²SCAN+rVV10 on this structure, and so is taken not to change HSE06's."]}, "run_times": {"this_property": ["HSE06 single point with band energies (32 atoms, 6 k-points, bands at 3 k-points, spin-polarised): 2.8 min on 32 vCPUs (Intel Xeon)."]}}